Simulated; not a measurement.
{"formula": "C14H28N2O8", "space_group": "P-1", "property": "Bader charges", "method": {"name": "r²SCAN+rVV10, with Bader's analysis of the density", "program": "our DFT code", "known_error": "In our tests on over 100 crystals, our DFT code's and VASP's mean charges of an element differed by 0.01 e in the median, and by about 0.3 e at most, in perchlorates, where our DFT code's match a calculation with all the electrons."}, "notes": ["Sites are numbered by element in the order of the structure's list, and are given only where an element's atoms differ by 0.05 e or more.", "A Bader charge is not an oxidation state: in a salt it's usually smaller, and in an alloy it also counts how the atoms share the space.", "Our own script averages the atoms' charges, and gives any maximum of the density on a bond between two like atoms of a non-metal or metalloid to those atoms.", "The remaining notes are on the crystal's structure and ground state.", "In a crystal of molecules, the gap in r²SCAN+rVV10 was typically 35 to 45% narrower than by G₀W₀ in our tests."], "values": {"mean_charges_e": {"C": 0.59, "H": 0.15, "O": -1.27, "N": -1.11}, "charges_of_unlike_sites_e": {"C1": 0.27, "C2": 0.26, "C3": 1.7, "C4": 0.25, "C5": 1.67, "C6": -0.01, "C7": 0.0, "H1": 0.08, "H2": 0.08, "H3": 0.66, "H4": 0.07, "H5": 0.53, "H6": 0.08, "H7": 0.1, "H8": 0.07, "H9": 0.06, "H10": 0.06, "H11": 0.11, "H12": 0.06, "H13": 0.03, "H14": 0.07}, "mean_basin_volumes_Å3": {"C": 7.4, "H": 5.2, "O": 16.7, "N": 8.7}}, "structure": {"cell": {"a": 5.477, "b": 8.387, "c": 8.803, "alpha": 97.1, "beta": 92.7, "gamma": 95.62}, "sites": [["C", "2i", 0.061, 0.4508, 0.0549], ["C", "2i", 0.0816, 0.8194, 0.0842], ["C", "2i", 0.2833, 0.3816, 0.6273], ["C", "2i", 0.3096, 0.2261, 0.0668], ["C", "2i", 0.2978, 0.9122, 0.6498], ["C", "2i", 0.3789, 0.447, 0.4859], ["C", "2i", 0.379, 0.9468, 0.4946], ["H", "2i", 0.0621, 0.5833, 0.8578], ["H", "2i", 0.0141, 0.9219, 0.1511], ["H", "2i", 0.029, 0.7603, 0.5392], ["H", "2i", 0.1704, 0.8562, -0.0161], ["H", "2i", 0.2297, 0.3334, 0.8745], ["H", "2i", 0.2087, 0.7664, 0.1569], ["H", "2i", 0.2284, 0.516, 0.1128], ["H", "2i", 0.2171, 0.1911, 0.166], ["H", "2i", 0.2327, 1.0039, 0.4397], ["H", "2i", 0.236, 0.5125, 0.4382], ["H", "2i", 0.368, 0.1216, -0.0016], ["H", "2i", 0.3881, 0.833, 0.4208], ["H", "2i", 0.3944, 0.3441, 0.3987], ["H", "2i", 0.4651, 0.3157, 0.1041], ["O", "2i", 0.0796, 0.2931, 0.6124], ["O", "2i", 0.1043, 0.8049, 0.6504], ["O", "2i", 0.4048, 0.4164, 0.7539], ["O", "2i", 0.4019, 0.9787, 0.7699], ["N", "2i", 0.1332, 0.2996, 0.9699]], "relaxed_in": "r²SCAN+rVV10", "starting_structure": "a measured one from the Crystallography Open Database"}, "ground_state": {"method": "r²SCAN+rVV10", "program": "our DFT code", "energy_above_hull_meV_per_atom": 112, "magnetic_order": "none"}, "notes_on_the_results": {"notes": ["The remaining notes are on the crystal's structure and ground state.", "Its volume ends 7% smaller than in the measured structure from which it began. The calculation leaves out thermal and zero-point expansion."]}, "run_times": {"this_property": ["Our DFT code, r²SCAN+rVV10 single point with Bader charges (52 atoms, 112 k-points): 30 s on 16 vCPUs (AMD EPYC)."]}}